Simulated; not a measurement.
{"formula": "BaCuZn2", "space_group": "Cmcm", "property": "relaxed structure and formation energy", "method": {"name": "r²SCAN", "program": "dft", "known_error": "On alloys and other crystals with few anions or none in our tests, it missed measured formation enthalpies by 0.05 eV per atom and volumes by 1.5% on average. Its competing phases and elements may have used any of our builds. Put on one zero, their energies agreed within 0.13 meV per atom in nine of ten, but about one magnetic run in fifty ended in another state."}, "notes": ["A learned potential took the relaxation's first steps, and DFT finished it. No distortion of lower symmetry was looked for, except any that an order of spins or orbitals brings, so the crystal may be unstable against one.", "The hull is built from a list of measured and predicted phases of these elements, in the same method. Most of those were relaxed by a learned potential and then loosely by DFT, which in a few left the potential's cell as it was.", "In our tests the cohesive energies of 22 transition metals missed by 0.4 eV per atom on average, and a compound carries its elements' errors in proportion.", "The states at the Fermi level are averaged over about 0.1 eV.", "The formation energy is relative to bcc Ba, fcc Cu and hcp Zn.", "Our list of phases has no other structure of this formula, so none was compared."], "values": {"formation_energy_eV_per_atom": -0.194, "energy_above_hull_meV_per_atom": 0, "cohesive_energy_eV_per_atom": 2.41, "band_gap_eV": 0.0, "states_at_fermi_level_per_eV_per_atom": 0.42, "unenhanced_sommerfeld_coefficient_mJ_per_K2_per_mol_of_atoms": 0.99, "density_g_per_cm3": 6.07, "volume_Å3_per_atom": 22.67, "magnetic_order": "none", "dimensions_of_bonding": 3, "is_polar": false, "nearest_neighbours_Å": {"Cu–Zn": 2.51, "Ba–Cu": 3.16}, "neighbours": {"Ba": "3 Cu (1 at 3.16 and 2 at 3.42 Å), 10 Zn (2 at 3.45, 4 at 3.66 and 4 at 3.68 Å) and 2 Ba at 3.82 Å", "Cu": "6 Zn (2 at 2.51 and 4 at 2.52 Å) and 3 Ba (1 at 3.16 and 2 at 3.42 Å)", "Zn": "3 Cu (1 at 2.51 and 2 at 2.52 Å), 3 Zn (2 at 2.63 and 1 at 2.73 Å) and 5 Ba (1 at 3.45, 2 at 3.66 and 2 at 3.68 Å)"}, "lowest_mixture_of_other_formulas": [{"formula": "BaCu2Zn3", "space_group": "Cmcm", "share_of_atoms": 0.562, "formation_energy_eV_per_atom": -0.19, "structure_is_from": "Alexandria"}, {"formula": "Ba2Zn3", "space_group": "Immm", "share_of_atoms": 0.312, "formation_energy_eV_per_atom": -0.215, "structure_is_from": "Alexandria"}, {"formula": "BaCu2Zn", "space_group": "R-3m", "share_of_atoms": 0.125, "formation_energy_eV_per_atom": -0.129, "structure_is_from": "Alexandria"}], "energy_above_that_mixture_meV_per_atom": -4}, "structure": {"cell": {"a": 4.13, "b": 11.775, "c": 7.46}, "sites": [["Ba", "4c", 0, 0.0351, 0.25], ["Cu", "4c", 0, 0.7667, 0.25], ["Zn", "8f", 0, 0.3045, 0.0667]], "relaxed_in": "r²SCAN", "before_relaxation": {"source": "a calculated one from the Alexandria database", "space_group": "Cmcm", "cell": {"a": 4.174, "b": 11.848, "c": 7.585}, "sites": [["Ba", "4c", 0, 0.0391, 0.25], ["Cu", "4c", 0, 0.7685, 0.25], ["Zn", "8f", 0, 0.3105, 0.0644]]}}, "notes_on_the_results": {"notes": ["The relaxed crystal is itself among the listed phases, one from Alexandria.", "No lower state came from starting with parallel spins."]}, "run_times": {"relaxation_and_ground_state": ["The learned potential PET-MAD, first guess at the structure, which DFT may not use (8 atoms): 10 s on 4 vCPUs (AMD EPYC).", "r²SCAN single point, 5 runs (8 atoms): from 9 s (162 k-points, light settings) to 20 s (540 k-points) on 4 vCPUs (AMD EPYC), summing to 72 s.", "r²SCAN relaxation (8 atoms, 240 k-points, 6 steps): 14 s on 16 vCPUs (AMD EPYC).", "r²SCAN single point with band energies (8 atoms, 240 k-points, bands at 204 k-points): 15 s on 16 vCPUs (AMD EPYC).", "Together these used 13 vCPU-minutes."]}}